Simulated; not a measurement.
{"material": "amorphous SiO₂/largely crystalline HfO₂ with an oxide layer of 75% Ce and 25% Gd", "family": "dipole layers between amorphous silica and largely crystalline hafnia", "design": {"dopant": "Ce", "codopant": "Gd", "share": 25}, "added_cations_1e14_per_cm2": {"Ce": 5.44, "Gd": 1.81}, "method": "Learned potentials made this structure. NEP89 quenched the two films, and PET-MAD relaxed them, and then, with every mass set to 25 u, melted the middle of the stack at 5000 K, held it at 3200 K for 4.5 ps, cooled it to 1400 K in 9 ps and then to 100 K, and relaxed it. r²SCAN in VASP at 420 eV (PAW, Γ point, dipole correction) then relaxed it for up to 12 steps, towards 0.12 eV/Å. Atoms tagged 0 stayed where the potentials put them, and those tagged 2 moved as one body. A threshold shift is the vacuum step of a blank, which is the same stack with a layer of HfO₂, less this stack's. The learned potential is poor for open 4f shells, so it melted Y in place of Gd, and only the DFT relaxation tells the two apart. There Gd is trivalent, with its 4f electrons held in the core, so their levels are left out of the gap. Our DFT code has no PAW file of Eu, Gd or Yb with 4f in the core, so VASP calculated these cells. The undoped ones are our DFT code's.", "check_against_measurements": "This method missed its check: for six elements, differences between mean shifts were 0.32 V off, where 0.25 was allowed and predicting no change gives 0.44. That supports a large change's direction, and not its size. The other quantities are unchecked. No measured shift was compared for Ce. Measured with Gd alone, in other stacks: about −0.35 V from a cap of unknown dose, though +0.11 V without the gate's silicon overlayer (Caraveo-Frescas et al., Applied Physics Letters, 2012).", "limits": "There is no silicon channel, gate metal or fixed charge, and the layer was put at the interface by hand. The potentials have no explicit long-range electrostatics. PET-MAD's energies favour large dipoles more than r²SCAN's do, so it probably exaggerates differences between layers. The slab's free faces can set its gap. The melt's height is fixed by an assumed volume for each oxide, which the added thickness mostly repeats.", "note": "This is one small glass. Its step scatters from glass to glass by 0.6 to 1.2 V, depending on the layer, so only the mean of many is a prediction. A state's shares are of its weight inside VASP's PAW spheres, and another division would give other shares.", "zero_of_the_shifts": "The blank only adds HfO₂ to HfO₂, which should shift nothing, yet its vacuum step lies 0.26 ± 0.05 V from that of the stack with no layer, for an unknown cause. So the zero of these shifts is unsure by about that much, and those from the blank were mostly more negative than the measured ones.", "threshold_shift_of_all_cells_V": {"mean": -0.508, "standard_error": 0.065, "cells": 121, "mean_from_the_stack_with_no_layer": -0.233}, "r2SCAN": {"vacuum_step_hafnia_less_silica_eV": -0.995, "slab_gap_eV": 1.003, "highest_filled_state_shares": {"Si": 0.0, "O": 0.86, "Hf": 0.04, "Gd": 0.0, "Ce": 0.1}, "lowest_empty_state_shares": {"Si": 0.0, "O": 0.01, "Hf": 0.0, "Gd": 0.0, "Ce": 0.99}, "threshold_shift_V": 0.374, "largest_force_left_eV_per_angstrom": 0.189, "dopants": {"Ce": {"effective_coordination_number": 4.7, "oxygen_bond_angstrom": 2.223, "share_of_its_oxygens_on_Si": 0.38, "share_of_its_oxygens_on_Hf": 0.69}, "Gd": {"effective_coordination_number": 5.22, "oxygen_bond_angstrom": 2.261, "share_of_its_oxygens_on_Si": 0.9, "share_of_its_oxygens_on_Hf": 0.2}}, "Si_O_Si_bridges": 38, "oxygens_on_one_Si": 20, "O_O_bonds": 0}, "structure_from_the_learned_potentials": {"cell_angstrom": [10.5, 10.5, 30.0], "elements": "Si O O Si Si O O O O Si O O O Si O Si O Si O O O O Si O Si Si Si Si O O Si O O O Si Si Si Si O O O O Si O O O Si O O O O O O O O Si O O O O O O O O O Si O Si O Si O Si O O O Hf O O Hf O Hf Hf Hf O O Hf Hf O Hf O O O Hf O Hf O O O O O Hf Hf O O Hf O Hf O O O O O O Hf Hf O O Hf O O O O O Hf O Hf O O O Hf O Hf O O O Hf Hf O O Hf O O O O Gd O O O O Ce O Ce Ce Gd O O O O O Ce O Ce O O O Ce O", "tags": "01111010111010101101110001110011001101001000010100111111110111100010000121221121212121122221121111212221221111211112212212112222221221121211212111111111111111111111111", "positions_angstrom": [[6.169, 8.598, 8.7], [0.531, 8.766, 14.654], [9.789, 3.131, 10.034], [9.661, 10.047, 11.188], [5.35, 1.743, 17.187], [3.147, 6.063, 6.941], [3.788, 6.657, 10.958], [7.966, 6.501, 6.197], [5.364, 8.384, 10.078], [5.331, 9.841, 15.544], [3.717, 9.651, 15.256], [3.481, 0.656, 8.36], [6.565, 5.184, 12.824], [1.668, 5.991, 7.631], [3.453, 8.944, 12.142], [1.436, 3.488, 6.332], [2.907, 1.775, 12.051], [1.343, 1.283, 12.476], [7.749, 8.847, 8.891], [9.927, 7.22, 18.566], [4.945, 1.275, 10.387], [1.849, 4.829, 11.185], [9.06, 3.06, 6.677], [9.16, 4.525, 7.322], [2.323, 1.757, 8.548], [9.61, 3.312, 11.658], [5.26, 4.218, 12.763], [0.838, 5.486, 12.307], [2.502, 4.258, 5.319], [5.231, 5.897, 5.541], [8.748, 7.803, 9.68], [8.261, 2.755, 12.23], [0.892, 1.212, 9.07], [1.892, 6.64, 9.111], [4.573, 8.012, 11.434], [1.857, 9.562, 17.924], [6.396, 6.218, 6.685], [2.843, 5.101, 14.482], [6.425, 4.864, 7.622], [9.197, 1.808, 7.711], [3.944, 4.863, 18.855], [5.918, 7.503, 7.54], [6.14, 3.351, 7.045], [2.119, 2.193, 6.996], [5.834, 2.175, 8.114], [2.933, 2.822, 9.606], [3.899, 4.96, 5.968], [9.328, 4.849, 17.28], [10.445, 3.09, 5.737], [4.702, 3.563, 6.296], [0.652, 0.046, 11.7], [1.838, 8.113, 17.128], [9.842, 4.91, 12.121], [0.415, 2.588, 12.369], [5.687, 7.804, 12.597], [3.889, 2.445, 10.865], [4.707, 3.759, 11.278], [9.089, 0.659, 10.128], [7.493, 2.953, 6.162], [6.226, 8.518, 15.38], [8.058, 7.094, 10.976], [9.944, 8.718, 10.284], [5.471, 2.809, 13.515], [9.209, 6.753, 8.529], [0.376, 6.528, 6.71], [5.028, 0.92, 8.779], [5.644, 0.375, 14.333], [9.854, 1.72, 9.193], [5.696, 10.062, 8.279], [9.309, 6.097, 7.08], [1.32, 4.409, 7.692], [2.264, 6.333, 10.638], [7.417, 10.055, 22.864], [7.734, 3.4, 18.961], [2.163, 2.32, 24.629], [5.667, 3.691, 23.154], [0.096, 2.229, 16.104], [7.771, 5.739, 19.911], [3.919, 6.275, 24.257], [0.299, 5.725, 20.479], [2.167, 3.69, 23.156], [6.693, 7.374, 16.979], [9.166, 8.941, 23.156], [9.608, 0.685, 20.352], [5.67, 5.129, 24.68], [0.559, 7.65, 20.396], [3.888, 2.389, 20.381], [7.415, 7.529, 22.672], [0.419, 6.276, 24.257], [0.414, 7.528, 22.672], [9.167, 7.571, 24.63], [8.727, 0.991, 15.049], [3.791, 9.855, 20.547], [5.669, 10.38, 24.679], [9.487, 4.774, 19.375], [1.538, 5.248, 17.156], [1.48, 0.267, 16.923], [9.345, 3.353, 21.024], [2.164, 7.57, 24.632], [2.165, 8.754, 21.161], [2.166, 8.94, 23.158], [7.419, 6.276, 24.256], [3.912, 7.528, 22.673], [1.344, 5.53, 13.845], [0.417, 1.027, 24.254], [0.417, 10.054, 22.866], [0.576, 1.999, 20.473], [5.518, 3.62, 20.991], [4.001, 5.082, 13.358], [8.032, 0.805, 18.41], [0.413, 2.278, 22.67], [8.317, 6.919, 15.525], [2.461, 3.878, 21.068], [10.489, 0.134, 15.502], [6.075, 4.656, 19.108], [9.167, 10.379, 24.68], [3.91, 2.278, 22.671], [3.104, 6.552, 17.563], [0.419, 4.805, 22.867], [2.168, 10.378, 24.68], [5.186, 0.846, 20.624], [5.664, 2.321, 24.625], [5.425, 6.254, 20.413], [7.106, 7.538, 20.537], [2.17, 5.128, 24.681], [3.917, 1.027, 24.255], [9.164, 2.321, 24.626], [3.917, 4.804, 22.866], [5.665, 7.571, 24.628], [9.167, 3.692, 23.154], [5.302, 2.462, 18.668], [7.418, 1.028, 24.253], [3.916, 10.054, 22.866], [3.909, 2.013, 16.515], [0.685, 9.433, 19.085], [5.666, 8.942, 23.156], [3.532, 5.666, 20.668], [7.412, 2.28, 22.669], [6.458, 5.458, 17.37], [9.119, 9.619, 18.794], [9.168, 5.13, 24.68], [9.076, 8.499, 20.818], [7.418, 4.807, 22.864], [6.563, 2.502, 16.401], [7.434, 1.144, 13.351], [7.4, 8.367, 18.662], [5.595, 8.818, 21.051], [2.453, 0.933, 20.951], [2.472, 6.892, 19.548], [7.477, 1.747, 20.333], [1.604, 0.761, 13.996], [7.524, 7.03, 13.041], [8.605, 2.665, 16.896], [3.783, 1.652, 14.378], [3.273, 9.768, 18.664], [1.204, 7.024, 11.758], [2.364, 2.283, 19.001], [3.167, 6.413, 15.387], [5.593, 0.116, 16.976], [10.199, 6.804, 16.544], [9.575, 9.42, 16.864], [1.799, 3.027, 17.176], [8.592, 9.895, 12.388], [2.665, 3.605, 15.005], [10.462, 2.98, 18.765], [2.44, 8.441, 14.031], [4.807, 7.513, 17.5]]}, "structure_after_r2SCAN": {"cell_angstrom": [10.5, 10.5, 30.0], "elements": "Si O O Si Si O O O O Si O O O Si O Si O Si O O O O Si O Si Si Si Si O O Si O O O Si Si Si Si O O O O Si O O O Si O O O O O O O O Si O O O O O O O O O Si O Si O Si O Si O O O Hf O O Hf O Hf Hf Hf O O Hf Hf O Hf O O O Hf O Hf O O O O O Hf Hf O O Hf O Hf O O O O O O Hf Hf O O Hf O O O O O Hf O Hf O O O Hf O Hf O O O Hf Hf O O Hf O O O O Gd O O O O Ce O Ce Ce Gd O O O O O Ce O Ce O O O Ce O", "tags": "01111010111010101101110001110011001101001000010100111111110111100010000121221121212121122221121111212221221111211112212212112222221221121211212111111111111111111111111", "positions_angstrom": [[6.169, 8.598, 8.7], [0.91, 8.395, 14.508], [9.802, 3.11, 10.066], [9.755, 9.996, 11.116], [5.726, 1.334, 16.962], [3.147, 6.063, 6.941], [3.809, 6.614, 10.953], [7.966, 6.501, 6.197], [5.427, 8.346, 10.099], [5.646, 9.397, 15.39], [4.035, 9.156, 15.181], [3.481, 0.656, 8.36], [6.723, 4.988, 12.893], [1.668, 5.991, 7.631], [3.595, 8.886, 12.182], [1.436, 3.488, 6.332], [2.978, 1.73, 11.988], [1.443, 1.18, 12.416], [7.749, 8.847, 8.891], [10.382, 6.82, 18.434], [4.978, 1.2, 10.383], [1.914, 4.744, 11.119], [9.06, 3.06, 6.677], [9.16, 4.525, 7.322], [2.323, 1.757, 8.548], [9.689, 3.232, 11.7], [5.458, 3.991, 12.701], [0.963, 5.348, 12.314], [2.502, 4.258, 5.319], [5.231, 5.897, 5.541], [8.75, 7.794, 9.671], [8.362, 2.67, 12.307], [0.892, 1.212, 9.07], [1.892, 6.64, 9.111], [4.67, 7.92, 11.436], [2.294, 9.08, 17.77], [6.396, 6.218, 6.685], [3.047, 4.695, 14.412], [6.425, 4.864, 7.622], [9.197, 1.808, 7.711], [4.414, 4.421, 18.705], [5.918, 7.503, 7.54], [6.14, 3.351, 7.045], [2.119, 2.193, 6.996], [5.834, 2.175, 8.114], [2.994, 2.818, 9.58], [3.899, 4.96, 5.968], [9.783, 4.362, 17.182], [10.445, 3.09, 5.737], [4.702, 3.563, 6.296], [0.752, 0.014, 11.555], [2.25, 7.618, 17.0], [9.947, 4.821, 12.196], [0.51, 2.499, 12.38], [5.704, 7.535, 12.613], [3.963, 2.41, 10.821], [4.903, 3.656, 11.189], [9.118, 0.616, 10.102], [7.493, 2.953, 6.162], [6.6, 8.099, 15.21], [8.104, 7.061, 10.98], [10.003, 8.665, 10.216], [5.621, 2.539, 13.393], [9.209, 6.753, 8.529], [0.376, 6.528, 6.71], [5.028, 0.92, 8.779], [5.881, -0.054, 14.175], [9.854, 1.72, 9.193], [5.696, 10.062, 8.279], [9.309, 6.097, 7.08], [1.32, 4.409, 7.692], [2.295, 6.276, 10.614], [7.91, 9.49, 22.676], [8.164, 2.886, 18.814], [2.656, 1.754, 24.442], [6.16, 3.126, 22.966], [0.456, 1.735, 16.067], [8.251, 5.211, 19.771], [4.412, 5.71, 24.069], [0.768, 5.224, 20.286], [2.66, 3.124, 22.969], [7.1, 6.932, 16.839], [9.659, 8.376, 22.969], [10.044, 0.169, 20.173], [6.162, 4.564, 24.493], [1.028, 7.144, 20.255], [4.339, 1.856, 20.212], [7.908, 6.964, 22.485], [0.912, 5.711, 24.069], [0.907, 6.963, 22.485], [9.659, 7.006, 24.442], [9.085, 0.572, 15.017], [4.272, 9.314, 20.376], [6.161, 9.814, 24.492], [9.945, 4.212, 19.284], [1.95, 4.792, 17.105], [1.9, -0.226, 16.754], [9.822, 2.82, 20.871], [2.657, 7.004, 24.444], [2.652, 8.243, 20.983], [2.659, 8.375, 22.97], [7.911, 5.711, 24.068], [4.404, 6.963, 22.486], [1.567, 5.294, 13.828], [0.91, 0.462, 24.067], [0.91, 9.489, 22.679], [1.048, 1.428, 20.32], [6.013, 3.058, 20.803], [4.138, 4.796, 13.243], [8.432, 0.286, 18.275], [0.906, 1.713, 22.483], [8.671, 6.501, 15.388], [2.965, 3.356, 20.897], [10.859, -0.282, 15.396], [6.539, 4.173, 18.963], [9.66, 9.814, 24.492], [4.403, 1.713, 22.483], [3.519, 6.072, 17.493], [0.911, 4.24, 22.68], [2.66, 9.813, 24.493], [5.664, 0.325, 20.395], [6.157, 1.756, 24.438], [5.911, 5.722, 20.283], [7.589, 6.996, 20.388], [2.662, 4.563, 24.494], [4.41, 0.462, 24.067], [9.657, 1.756, 24.438], [4.41, 4.239, 22.679], [6.157, 7.005, 24.441], [9.66, 3.127, 22.967], [5.722, 2.018, 18.456], [7.91, 0.462, 24.065], [4.409, 9.489, 22.679], [4.282, 1.651, 16.31], [1.139, 8.965, 18.952], [6.159, 8.377, 22.968], [4.015, 5.157, 20.547], [7.905, 1.715, 22.482], [6.938, 5.026, 17.262], [9.574, 9.099, 18.664], [9.661, 4.564, 24.492], [9.546, 7.982, 20.673], [7.911, 4.242, 22.677], [6.943, 2.026, 16.107], [7.65, 0.976, 13.43], [7.855, 7.838, 18.515], [6.084, 8.287, 20.872], [2.948, 0.396, 20.797], [2.939, 6.387, 19.455], [7.865, 1.203, 20.18], [1.744, 0.539, 13.878], [7.645, 6.885, 13.078], [8.983, 2.161, 16.792], [3.997, 1.218, 14.177], [3.722, 9.251, 18.506], [1.286, 6.912, 11.818], [2.808, 1.736, 18.87], [3.485, 5.934, 15.359], [5.938, -0.306, 16.8], [10.606, 6.287, 16.451], [9.978, 8.978, 16.742], [2.187, 2.575, 17.083], [8.744, 9.799, 12.352], [2.823, 3.183, 14.841], [10.925, 2.463, 18.658], [2.801, 7.907, 13.997], [5.217, 7.03, 17.315]]}, "run_times": ["melt and quench of 2 cells with the learned potential PET-MAD, 64 runs (167 atoms): 2,707 to 6,148 s each on 4 vCPUs (AMD EPYC, Intel Xeon).", "r²SCAN relaxation in VASP, 127 runs (167 atoms): 1,610 to 22,745 s each on 16 vCPUs (AMD EPYC, Intel Xeon).", "HSE06 single point in VASP, 4 runs (167 atoms): 1,684 to 2,945 s each on 16 vCPUs (AMD EPYC, Intel Xeon).", "r²SCAN relaxation in VASP, with no result as it passed its time limit: 24,004 s on 16 vCPUs (Intel Xeon)."]}